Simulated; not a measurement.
{"formula": "AgZnPO4", "space_group": "P2_1", "property": "electric field gradients and quadrupole couplings", "method": {"name": "r²SCAN", "program": "dft", "known_error": "In our tests on 74 crystals, 83 quadrupole couplings of various elements lay typically 10% from the measured ones, and within 25% four times in five, though small ones can be far off."}, "notes": ["The gradients are for atoms at rest. Vzz is the tensor's principal value of largest size. A coupling is the size of eQVzz/h, for the isotope's tabulated quadrupole moment Q (Stone, IAEA, INDC(NDS)-0833, 2021). A site's number counts its element's sites in the structure's order.", "The remaining notes are on the crystal's structure and ground state.", "r²SCAN puts Cu's and Ag's filled d levels too high, so such a compound's gap is typically 0.8 to 1.5 eV too narrow, and can close."], "structure": {"cell": {"a": 5.009, "b": 8.322, "c": 8.889, "beta": 90.42}, "sites": [["Ag", "2a", 0.0392, 0, -0.0018], ["Ag", "2a", 0.459, 0.0055, 0.5073], ["Zn", "2a", 0.0555, 0.6927, 0.6689], ["Zn", "2a", 0.4785, 0.6879, 0.171], ["P", "2a", 0.0211, 0.3098, 0.6652], ["P", "2a", 0.4368, 0.2979, 0.1655], ["O", "2a", 0.1574, 0.7789, 0.474], ["O", "2a", 0.1641, 0.8195, 0.1967], ["O", "2a", 0.1734, 0.4703, 0.6519], ["O", "2a", 0.2301, 0.1745, 0.6821], ["O", "2a", 0.2565, 0.798, 0.8266], ["O", "2a", 0.3243, 0.2101, 0.3039], ["O", "2a", 0.3289, 0.4717, 0.163], ["O", "2a", 0.3403, 0.2139, 0.0199]], "relaxed_in": "r²SCAN", "starting_structure": "a calculated one from the Alexandria database"}, "values": {"sites": {"Ag1": {"Vzz_1e21_V_per_m2": 8.69, "asymmetry": 0.52}, "Ag2": {"Vzz_1e21_V_per_m2": 8.42, "asymmetry": 0.66}, "Zn1": {"Vzz_1e21_V_per_m2": 1.12, "asymmetry": 0.48, "Vzz_axis": "at 83° to its shortest bond (to O)", "isotope": "67Zn", "quadrupole_coupling_size_MHz": 3.3, "highest_NQR_line_MHz": 0.95}, "Zn2": {"Vzz_1e21_V_per_m2": -2.62, "asymmetry": 0.4, "Vzz_axis": "at 21° to its shortest bond (to O)", "isotope": "67Zn", "quadrupole_coupling_size_MHz": 7.74, "highest_NQR_line_MHz": 2.25}, "P1": {"Vzz_1e21_V_per_m2": -0.35, "asymmetry": 0.51}, "P2": {"Vzz_1e21_V_per_m2": -0.23, "asymmetry": 0.67}, "O1": {"Vzz_1e21_V_per_m2": 8.72, "asymmetry": 0.44, "isotope": "17O", "quadrupole_coupling_size_MHz": 5.4, "highest_NQR_line_MHz": 1.56}, "O2": {"Vzz_1e21_V_per_m2": 9.19, "asymmetry": 0.71, "isotope": "17O", "quadrupole_coupling_size_MHz": 5.69, "highest_NQR_line_MHz": 1.58}, "O3": {"Vzz_1e21_V_per_m2": 9.04, "asymmetry": 0.52, "isotope": "17O", "quadrupole_coupling_size_MHz": 5.6, "highest_NQR_line_MHz": 1.6}, "O4": {"Vzz_1e21_V_per_m2": 9.4, "asymmetry": 0.63, "isotope": "17O", "quadrupole_coupling_size_MHz": 5.82, "highest_NQR_line_MHz": 1.64}, "O5": {"Vzz_1e21_V_per_m2": 8.89, "asymmetry": 0.59, "isotope": "17O", "quadrupole_coupling_size_MHz": 5.5, "highest_NQR_line_MHz": 1.56}, "O6": {"Vzz_1e21_V_per_m2": 9.05, "asymmetry": 0.63, "isotope": "17O", "quadrupole_coupling_size_MHz": 5.6, "highest_NQR_line_MHz": 1.58}, "O7": {"Vzz_1e21_V_per_m2": 9.24, "asymmetry": 0.49, "isotope": "17O", "quadrupole_coupling_size_MHz": 5.72, "highest_NQR_line_MHz": 1.64}, "O8": {"Vzz_1e21_V_per_m2": 9.32, "asymmetry": 0.67, "isotope": "17O", "quadrupole_coupling_size_MHz": 5.77, "highest_NQR_line_MHz": 1.61}}}, "ground_state": {"method": "r²SCAN", "program": "dft", "energy_above_hull_meV_per_atom": 9, "magnetic_order": "none"}, "notes_on_the_results": {"notes": ["The remaining notes are on the crystal's structure and ground state.", "The crystal lies 9 meV per atom above another structure of this formula, a measured one (COD 2228075) in space group P2_1/c."]}, "run_times": {"this_property": ["r²SCAN single point with electric field gradients (28 atoms, 108 k-points): 22 s on 16 vCPUs (AMD EPYC)."]}}